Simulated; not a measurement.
{"formula": "Ba4HfTi3O12", "space_group": "I4mm", "property": "quasiparticle band gap", "method": {"name": "G₀W₀ from r²SCAN with the DFT code's correction for the incomplete basis, without phonons or spin–orbit coupling, but for the values that name the coupling", "program": "The DFT code, with the basis correction from", "known_error": "In our tests on 28 compounds of Ti, V or Cr, G₀W₀ from r²SCAN with the basis correction and the self-energy's diagonal alone missed 9 measured band gaps by 0.3 eV on average (by 6% in the median) and by 0.9 at worst, and was too wide in 7 and too narrow in 2. It lay from 0.27 eV below to 2.61 eV above the 19 measured optical gaps, which excitons can lower, and differed from them by 32% in the median. Spin–orbit coupling was included in 24 of those tests."}, "notes": ["Whether the gap is direct is left open, since the calculated cell is nearly 4 copies of a smaller one, whose bands it folds together.", "For the gap with spin–orbit coupling, each band edge is moved as the coupling moves it in r²SCAN.", "Excitons absorb light below this gap: by some tens of meV in a covalent semiconductor, by up to several tenths of an eV in an oxide, and by 1 to 4 eV where molecular ions or separate groups, such as NO₂⁻ or VO₄³⁻, hold them."], "values": {"band_gap_eV": 3.68, "gap_type": null, "least_direct_gap_eV": null, "numerical_error_eV": 0.25, "quasiparticle_weight_at_valence_top": 0.74, "quasiparticle_weight_at_conduction_bottom": 0.75, "gap_between_the_same_states_in_r²SCAN_eV": 2.5, "gap_between_the_same_states_with_bare_exchange_eV": 14.5, "band_gap_with_spin_orbit_eV": 3.68}, "structure": {"cell": {"a": 8.061, "c": 8.185}, "sites": [["Ba", "8c", 0.2493, 0.2493, 0], ["Hf", "2a", 0, 0, 0.2527], ["Ti", "2a", 0, 0, 0.7507], ["Ti", "4b", 0, 0.5, 0.2377], ["O", "2a", 0, 0, 0.0001], ["O", "2a", 0, 0, 0.5129], ["O", "4b", 0, 0.5, 0.0154], ["O", "8d", 0.2496, 0, 0.7557], ["O", "8d", 0.2574, 0, 0.2584]], "relaxed_in": "r²SCAN", "starting_structure": "an ordered model of a disordered alloy, made by putting other elements into a structure from the Materials Project or the Crystallography Open Database and relaxing it with the learned potential PET-OMat"}, "ground_state": {"method": "r²SCAN", "program": "dft", "energy_above_hull_meV_per_atom": 8, "band_gap_eV": 2.5, "band_gap_with_spin_orbit_eV": 2.5, "magnetic_order": "none"}, "notes_on_the_results": {"notes": ["On 32 k-points, with the screening and the empty bands cut off at 100 eV, G₀W₀'s gap is an unconverged 3.68 eV between the final edge states. Extrapolating the mesh, from 8 and 32 points, changes that by +0.01 eV. The DFT code's own correction for the incomplete basis, taken from two further runs on that finer mesh, one without it and one with it and with the program's own choice of bands and screening cutoff, changes it by −0.01 eV. The numerical error is about ±0.25 eV, mostly from the basis. The basis's share of that error isn't measured for this crystal, but is taken as 40% of the correction, and at least 0.25 eV.", "The compact d levels of Ti converge very slowly with the basis in GW, so where they form a band edge, the gap rests on the DFT code's correction for that basis, and may be off by a few tenths of an eV. Its accuracy isn't established for Ti, where the error may be larger.", "Spin–orbit coupling changes r²SCAN's gap by under 0.02 eV.", "As is usual, this G₀W₀ takes only the self-energy's diagonal, and linearises the quasiparticle equation. The weights Z are from the runs without the basis correction.", "The DFT code gives the quasiparticle levels and their correction for the basis, and our own scripts extrapolate them in k-points and interpolate them onto a denser mesh of k-points."]}, "run_times": {"this_property": ["G₀W₀@r²SCAN quasiparticle energies with their ground state (20 atoms, 2×2×2 k-mesh, 691 bands, 100 eV screening cutoff): 26 s on 4 vCPUs (AMD EPYC).", "G₀W₀@r²SCAN quasiparticle energies with their ground state (20 atoms, 32 k-points, 691 bands, 100 eV screening cutoff): 50 s on 16 vCPUs (AMD EPYC).", "r²SCAN single point with band energies (20 atoms, 32 k-points, bands at 3 k-points): 12 s on 4 vCPUs (AMD EPYC).", "G₀W₀@r²SCAN quasiparticle energies without the basis correction, with their ground state (20 atoms, 32 k-points, 691 bands, 100 eV screening cutoff): 2.8 min on 4 vCPUs (Intel Xeon).", "G₀W₀@r²SCAN quasiparticle energies with the basis correction, with their ground state (20 atoms, 32 k-points, 477 bands, 100 eV screening cutoff): 3.5 min on 4 vCPUs (Intel Xeon).", "r²SCAN+SOC single point with band energies (20 atoms, 32 k-points, with a search for the band edges over many further k-points): 27 s on 16 vCPUs (AMD EPYC).", "Together these used 48 vCPU-minutes."]}}